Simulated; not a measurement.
{"formula": "BaPdZnIn", "space_group": "R3m", "property": "orbital make-up of the electronic states", "method": {"name": "r²SCAN, with Löwdin's projections of the states", "program": "our DFT code", "known_error": "In our tests on 61 crystals, our DFT code and VASP agreed within 0.05 eV on a centre and 1 point on a share nine times in ten, but another choice of orbitals often changes a share by 10 to 60% of itself, and typically moves a centre by 0.1 eV, or by 0.3 for an early metal's d and 0.7 for a metal's p."}, "notes": ["Our DFT code projects the states on free atoms' orbitals, made orthogonal by Löwdin's method, and our own script averages over energy, so counts and shares are approximate.", "A shell's centre is the mean energy of the middle 80% of its filled states, over all its element's atoms, and its marks are the means around their 10% and 90% points. Its count includes its share of the bonds, so a formally empty shell has one too.", "In our tests against measurement (in arXiv:1505.05245 and arXiv:2007.11150), r²SCAN put the d states of Zn and Cd 1.6 to 3.2 eV too high.", "Energies are from the Fermi level, and states are counted down to −12 eV, or −17 for Ba 5p, Zn 3d, In 5s and In 5p. A shell may have gaps between its marks, so its centre is a mean and needn't be a level. Weight in a distant band can pull a mark far out, and the centre too.", "Densities of states are of both spins, and are converged to about 5%, except beside narrow peaks and in dips. Those at the Fermi level are averaged over about 0.1 eV, so beside a steep edge they take in its tail.", "The rest of the states lies in shells that aren't named, such as most elements' outer s, or in no orbital, as between the atoms. Most metals' empty p shells aren't projected on, so their neighbours' counts and shares take in part of that weight.", "The empty d shell of Ba is projected on for the shares, and not for the counts.", "The d shell of Ba is wide enough to take in part of the neighbours' states, so its weight at the Fermi level can be too high.", "These states are calculated without spin–orbit coupling, which would split Ba 5p and In 5p."], "structure": {"cell": {"a": 4.528, "c": 18.17}, "sites": [["Ba", "3a", 0, 0, 0], ["Pd", "3a", 0, 0, 0.1998], ["Zn", "3a", 0, 0, 0.53], ["In", "3a", 0, 0, 0.8068]], "relaxed_in": "r²SCAN", "starting_structure": "a calculated one from the Alexandria database"}, "values": {"filled_shells": {"Ba 5p": {"electrons_per_atom": 6.0, "centre_eV": -14.04, "lower_mark_eV": -14.3, "upper_mark_eV": -13.9}, "Pd 4d": {"electrons_per_atom": 9.5, "centre_eV": -2.9, "lower_mark_eV": -4.1, "upper_mark_eV": -2.0}, "Zn 3d": {"electrons_per_atom": 10.0, "centre_eV": -7.32, "lower_mark_eV": -7.5, "upper_mark_eV": -7.1}, "In 5s": {"electrons_per_atom": 1.6, "centre_eV": -5.29, "lower_mark_eV": -7.7, "upper_mark_eV": -1.4}, "In 5p": {"electrons_per_atom": 2.9, "centre_eV": -1.97, "lower_mark_eV": -6.0, "upper_mark_eV": -0.2}}, "states_at_the_fermi_level_per_eV_per_atom": 0.37, "mean_states_per_eV_per_atom_in_ranges_from_the_fermi_level": {"−1.5 to 0 eV": 0.47, "−0.3 to 0 eV": 0.73, "0 to 0.3 eV": 0.32, "0 to 1.5 eV": 0.6}, "shares_at_the_fermi_level_percent": {"In 5p": 46, "Ba 5d": 24, "Pd 4d": 10, "In 5s": 2, "Zn 3d": 1, "the rest": 18}, "states_at_the_fermi_level_per_eV_per_atom_of_its_element": {"Ba 5d": 0.35, "Pd 4d": 0.14, "Zn 3d": 0.008, "In 5s": 0.036, "In 5p": 0.68}}, "ground_state": {"method": "r²SCAN", "program": "our DFT code", "energy_above_hull_meV_per_atom": 77, "magnetic_order": "none"}, "notes_on_the_results": {"notes": ["Within 1.5 eV of the Fermi level the density of states, per eV and atom and averaged over about 0.1 eV, is highest (0.90) at +0.65 eV. It stays above half of that from +0.28 to +0.88 eV. Within 1.5 eV of the Fermi level it is lowest (0.27) at −0.85 eV."]}, "run_times": {"this_property": ["Our DFT code, r²SCAN single point with density of states, 2 runs (4 atoms, 9×9×9 k-mesh, 17×17×17 k-mesh for the density of states): 21 s each on 16 vCPUs (AMD EPYC).", "Of these, the runs added for the analysis of the shells (methods run: r²SCAN) used 5.6 vCPU-minutes.", "Of these, the runs added for the analysis of the Fermi level (methods run: r²SCAN) used 5.6 vCPU-minutes.", "A calculation may also rest on runs that weren't added for it."]}}